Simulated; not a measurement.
{"formula": "La2Zn3Al", "space_group": "Imm2", "property": "Bader charges", "method": {"name": "r²SCAN, with Bader's analysis of the density", "program": "our DFT code", "known_error": "In our tests on over 100 crystals, our DFT code's and VASP's mean charges of an element differed by 0.01 e in the median, and by about 0.3 e at most, in perchlorates, where our DFT code's match a calculation with all the electrons."}, "notes": ["Sites are numbered by element in the order of the structure's list, and are given only where an element's atoms differ by 0.05 e or more.", "A Bader charge is not an oxidation state: in a salt it's usually smaller, and in an alloy it also counts how the atoms share the space.", "Our own script averages the atoms' charges, and gives any maximum of the density on a bond between two like atoms of a non-metal or metalloid to those atoms.", "Electrons between the atoms, as in an electride, count as an atom's unless the density has a maximum there."], "caution": "The crystal's structure or ground state is in some doubt; see the notes after the results.", "values": {"mean_charges_e": {"La": 1.4, "Zn": -0.95, "Al": 0.05}, "charges_of_unlike_sites_e": {"Zn1": -0.67, "Zn2": -1.27, "Zn3": -0.91}, "mean_basin_volumes_Å3": {"La": 25.2, "Zn": 24.6, "Al": 20.9}}, "structure": {"cell": {"a": 4.333, "b": 4.353, "c": 15.392}, "sites": [["La", "2a", 0, 0, 0], ["La", "2b", 0, 0.5, 0.2509], ["Zn", "2a", 0, 0, 0.4179], ["Zn", "2a", 0, 0, 0.5836], ["Zn", "2b", 0, 0.5, 0.8341], ["Al", "2b", 0, 0.5, 0.6663]], "relaxed_in": "r²SCAN", "starting_structure": "a calculated one from the Alexandria database"}, "ground_state": {"method": "r²SCAN", "program": "our DFT code", "energy_above_hull_meV_per_atom": 57, "magnetic_order": "ferromagnetic", "kind_of_order_is_decided_in_this_method": false}, "notes_on_the_results": {"notes": ["The remaining notes are on the crystal's structure and ground state.", "Another structure of this formula, one from our own calculations in space group Cm, lies 54 meV per atom below the crystal.", "The magnetic order is undecided, since a rougher run with opposed spins, which are slight within the atomic spheres, ended near or below parallel spins and wasn't followed up. DFT often gives a metal weak moments that the real one lacks, so this one's may not be real."]}, "run_times": {"this_property": ["Our DFT code, r²SCAN single point with Bader charges (6 atoms, 576 k-points, spin-polarised): 3.3 min on 4 vCPUs (Intel Xeon)."]}}